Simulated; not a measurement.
{"formula": "ScZr4As5", "space_group": "Immm", "property": "plasma frequency and Fermi velocity", "method": {"name": "r²SCAN", "program": "The DFT code and BoltzTraP2 26.3.1", "known_error": "In our tests on 28 metals, its plasma frequencies missed the measured ones by 13% in the median and were mostly too high, most of all in the magnets Fe and FeSn, at 1.7 and 2.6 times the measured."}, "notes": ["BoltzTraP2 interpolated the bands from 10728 irreducible k-points. The sums over the Fermi surface are at 300 K, without spin–orbit coupling. The plasma frequency is Drude's, unscreened. All electrons are taken to have one mean free path λ, which isn't calculated. Correlations that make electrons heavier are left out."], "values": {"plasma_frequency_eV": 4.8, "rms_fermi_velocity_1e5_m_per_s": 6.31, "resistivity_times_mean_free_path_1e-16_ohm_m2": 14.3, "lowest_plasma_frequency_eV": 4.1, "highest_plasma_frequency_eV": 5.55, "resistivity_times_mean_free_path_along_best_axis_1e-16_ohm_m2": 11.2, "resistivity_times_mean_free_path_along_worst_axis_1e-16_ohm_m2": 18.6}, "structure": {"cell": {"a": 3.865, "b": 5.45, "c": 19.308}, "sites": [["Sc", "2a", 0, 0, 0], ["Zr", "4i", 0, 0, 0.2013], ["Zr", "4i", 0, 0, 0.3987], ["As", "2d", 0.5, 0, 0.5], ["As", "4j", 0.5, 0, 0.0993], ["As", "4j", 0.5, 0, 0.3]], "relaxed_in": "r²SCAN", "starting_structure": "a calculated one from the Alexandria database"}, "ground_state": {"method": "r²SCAN", "program": "dft", "energy_above_hull_meV_per_atom": 42, "magnetic_order": "none"}, "notes_on_the_results": {"notes": ["The plasma frequency is 5.55 eV along b, 4.61 along a and 4.10 along c, with a root mean square of 4.80. On their own k-mesh, these sums have 0.45 states per eV and atom at the Fermi level.", "The resistivity times λ is 11.2 × 10⁻¹⁶ Ω m² along b, 14.9 along a and 18.6 along c, with a harmonic mean of 14.3."]}, "run_times": {"this_property": ["r²SCAN single point with band energies, 19 runs (10 atoms, 200 k-points): from 9 s (bands at 76 k-points) to 53 s (bands at 1,533 k-points) on 16 vCPUs (AMD EPYC), summing to 9.0 min.", "BoltzTraP2, band interpolation and Boltzmann transport, 4 runs (10 atoms, 8 bands): from 5 s (197 irreducible k-points) to 12 s (1,296 irreducible k-points) on 4 vCPUs, summing to 30 s.", "BoltzTraP2, band interpolation and Boltzmann transport, 2 runs (10 atoms, 8 bands): 69 s (3,591 irreducible k-points) and 6.4 min (10,728 irreducible k-points) on 32 vCPUs (AMD EPYC).", "Together these used 6.5 vCPU-hours."]}}